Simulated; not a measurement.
{"material": "amorphous SiO₂/largely crystalline HfO₂ with an oxide layer of 50% Pa and 50% Ti, at 3.6×10¹⁴ cations/cm²", "family": "thinner and thicker dipole layers between amorphous silica and largely crystalline hafnia", "design": {"dopant": "Pa", "codopant": "Ti", "share": 50, "cations": 4}, "added_cations_1e14_per_cm2": {"Pa": 1.81, "Ti": 1.81}, "method": "Learned potentials made this structure. NEP89 quenched the two films, and PET-MAD relaxed them, and then, with every mass set to 25 u, melted the middle of the stack at 5000 K, held it at 3200 K for 4.5 ps, cooled it to 1400 K in 9 ps and then to 100 K, and relaxed it. r²SCAN at 500 eV (PAW, Γ point, dipole correction) then relaxed it for up to 12 steps, towards 0.12 eV/Å. Atoms tagged 0 stayed where the potentials put them, and those tagged 2 moved as one body. The undoped stacks' and crystalline oxides' values were calculated beforehand in the DFT code, with the same PAW files. A threshold shift is the vacuum step of a blank, which is the same stack with a layer of HfO₂, less this stack's. The blank's layer has as many cations as this one. What HSE06 adds to the blank is taken from a blank with eight. No cell was tested for whether bonds still join the silica to the hafnia.", "check_against_measurements": "At this dose the method failed its check. With La, Al and Y, mean shifts from the blank were 0.165 V off, where predicting no shift gives 0.166, though the three came out in the measured order. From the stack with no layer, which wasn't the check's zero, they were 0.05 V off. The measured values were interpolated or scaled from other doses, and the other elements and quantities are unchecked at this one. No measured shift was compared for Pa. Measured with Ti alone, in other stacks: about +0.25 V for 1 nm of its oxide (Maeng et al., Applied Physics Letters 96, 082905, 2010).", "limits": "There is no silicon channel, gate metal or fixed charge, and the layer was put at the interface by hand. The potentials have no explicit long-range electrostatics. PET-MAD's energies favour large dipoles more than r²SCAN's do, so it probably exaggerates differences between layers. The slab's free faces can set its gap. The melt's height is fixed by an assumed volume for each oxide, which the added thickness mostly repeats.", "note": "This is one small glass. Its step scatters from glass to glass by 0.6 to 1.2 V, depending on the layer, so only the mean of many is a prediction. A state's shares are as the DFT code divides it among the atoms, and another division would give other shares.", "zero_of_the_shifts": "The blank only adds HfO₂ to HfO₂, which should shift nothing, yet its vacuum step lies 0.21 ± 0.05 V from that of the stack with no layer, for an unknown cause. So the zero of these shifts is unsure by about that much, and those from the blank were mostly more negative than the measured ones. This layer's mean shift is negative from the blank and positive from the stack with no layer, so the calculation doesn't show which way it moves a threshold.", "threshold_shift_of_all_cells_V": {"mean": -0.113, "standard_error": 0.058, "cells": 128, "mean_from_the_stack_with_no_layer": 0.1}, "r2SCAN": {"vacuum_step_hafnia_less_silica_eV": -0.753, "slab_gap_eV": 2.678, "highest_filled_state_shares": {"O": 0.96, "Si": 0.0, "Hf": 0.04, "Ti": 0.0, "Pa": 0.0}, "lowest_empty_state_shares": {"O": 0.1, "Si": 0.0, "Hf": 0.01, "Ti": 0.0, "Pa": 0.89}, "threshold_shift_V": -0.519, "largest_force_left_eV_per_angstrom": 0.046, "dopants": {"Pa": {"effective_coordination_number": 5.12, "oxygen_bond_angstrom": 2.177, "share_of_its_oxygens_on_Si": 0.27, "share_of_its_oxygens_on_Hf": 0.82}, "Ti": {"effective_coordination_number": 3.8, "oxygen_bond_angstrom": 1.812, "share_of_its_oxygens_on_Si": 0.25, "share_of_its_oxygens_on_Hf": 0.88}}, "Si_O_Si_bridges": 43, "oxygens_on_one_Si": 10, "O_O_bonds": 0}, "structure_from_the_learned_potentials": {"cell_angstrom": [10.5, 10.5, 28.0], "elements": "O Si O O O Si Si Si Si O O Si O O O O Si O O O O O O Si O Si O O O O O Si O O O O Si O O Si O O Si O Si Si O O O Si Si Si Si O Si Si O Si O O O Si Si O O O O O O O O O O Hf O O O Hf Hf Hf O O O Hf O O O O Hf Hf Hf Hf O Hf Hf O O O O O Hf Hf O O O Hf Hf Hf O O O O O O O Hf O O O O O O O Hf O O Hf Hf Hf O O Hf O O O O Hf O O O O O O Hf Ti O O O O Pa Pa O O O O Ti O", "tags": "1001110111111100000110001101011101111010101110000101000111010000011100012222111221212111111121221122212122212222111211122112121221112211221122121111111111111", "positions_angstrom": [[2.946, 0.93, 12.206], [4.524, 10.298, 5.816], [1.972, 4.996, 6.362], [3.696, 10.47, 10.012], [1.401, 4.095, 10.24], [3.676, 3.82, 15.443], [3.104, 3.962, 6.932], [8.519, 7.174, 11.668], [6.684, 1.758, 12.679], [0.759, 8.339, 10.469], [7.29, 8.09, 11.139], [0.34, 8.886, 11.946], [3.251, 5.265, 14.842], [7.122, 4.49, 10.684], [4.598, 0.019, 7.454], [3.506, 0.895, 5.153], [0.924, 6.164, 6.827], [7.426, 4.479, 6.209], [9.435, 8.549, 8.526], [7.98, 5.968, 12.633], [5.459, 1.475, 11.634], [1.912, 10.171, 6.758], [0.801, 6.593, 8.396], [9.848, 1.529, 6.16], [9.597, 8.015, 12.53], [6.148, 7.703, 10.019], [3.828, 8.836, 5.592], [8.077, 1.207, 12.044], [4.62, 3.964, 6.265], [10.252, 5.095, 17.281], [3.925, 4.771, 11.029], [10.36, 7.501, 9.377], [3.237, 8.404, 8.11], [5.156, 6.128, 13.159], [4.856, 7.142, 10.784], [2.714, 6.64, 12.318], [3.955, 1.246, 10.999], [7.57, 10.186, 7.409], [7.065, 3.381, 12.944], [2.565, 8.672, 6.636], [10.384, 10.436, 11.83], [9.697, 3.078, 6.567], [7.949, 4.44, 12.051], [1.488, 8.87, 13.109], [4.163, 6.154, 11.838], [2.15, 1.126, 6.036], [9.974, 0.565, 7.473], [9.91, 5.659, 6.443], [6.497, 2.114, 6.796], [3.022, 4.015, 9.925], [7.138, 0.727, 6.226], [9.293, 0.859, 11.04], [8.919, 4.444, 6.915], [8.658, 4.427, 8.534], [4.135, 9.626, 8.739], [7.254, 5.004, 9.18], [5.58, 8.945, 9.188], [0.316, 3.35, 11.204], [6.092, 4.233, 8.411], [10.138, 2.091, 10.429], [2.488, 2.455, 6.932], [8.942, 10.105, 8.292], [6.124, 3.7, 6.868], [1.508, 7.546, 6.153], [8.492, 1.073, 5.381], [6.881, 6.584, 9.074], [8.638, 0.12, 9.78], [9.347, 6.637, 10.343], [3.309, 4.565, 8.397], [6.03, 0.002, 5.28], [0.724, 1.404, 5.303], [3.508, 2.478, 10.066], [3.708, 2.859, 21.029], [5.458, 3.975, 21.31], [0.211, 5.385, 20.829], [5.451, 5.346, 22.779], [5.023, 6.074, 17.15], [7.49, 0.603, 18.646], [7.222, 4.995, 18.539], [7.21, 1.392, 22.42], [7.208, 0.136, 20.838], [9.545, 1.478, 18.43], [1.956, 0.096, 22.792], [2.026, 6.711, 14.166], [7.205, 8.109, 21.021], [2.732, 2.72, 14.759], [0.022, 8.416, 17.845], [7.581, 6.89, 18.548], [2.075, 8.172, 17.121], [2.172, 1.434, 16.355], [0.152, 3.351, 18.37], [0.41, 3.087, 14.433], [3.696, 5.386, 20.829], [8.557, 8.172, 17.528], [8.961, 3.974, 21.313], [8.954, 5.349, 22.78], [1.856, 1.416, 18.504], [3.339, 3.765, 17.018], [8.963, 0.096, 22.79], [5.458, 0.097, 22.793], [5.455, 9.227, 21.32], [3.556, 5.03, 18.581], [3.705, 0.135, 20.836], [2.078, 9.345, 19.206], [0.21, 2.859, 21.031], [3.701, 6.637, 22.414], [1.958, 3.976, 21.317], [0.309, 10.355, 18.633], [0.209, 0.137, 20.832], [0.204, 8.111, 21.024], [5.462, 2.539, 22.84], [1.95, 7.79, 22.844], [8.841, 3.963, 19.177], [5.442, 4.264, 19.174], [5.586, 10.477, 19.032], [3.709, 1.39, 22.42], [7.34, 4.652, 16.562], [0.502, 5.174, 14.36], [5.936, 8.522, 15.036], [1.96, 2.539, 22.847], [5.456, 7.787, 22.842], [0.684, 2.799, 16.502], [5.264, 3.828, 15.131], [7.203, 6.64, 22.409], [0.794, 7.295, 15.701], [7.2, 5.385, 20.825], [3.603, 0.174, 18.755], [8.956, 9.227, 21.316], [0.21, 1.388, 22.42], [2.574, 6.648, 18.194], [6.944, 1.801, 17.075], [7.14, 2.975, 15.508], [7.212, 2.86, 21.026], [8.951, 7.789, 22.841], [8.565, 7.087, 15.838], [1.872, 4.044, 19.214], [1.954, 9.227, 21.317], [3.703, 8.11, 21.03], [7.346, 9.742, 17.086], [1.015, 2.9, 12.554], [1.954, 5.347, 22.791], [8.959, 2.54, 22.847], [8.837, 9.604, 19.18], [0.204, 6.641, 22.414], [9.998, 5.968, 15.795], [3.979, 9.166, 17.378], [6.405, 1.271, 14.212], [0.9, 1.023, 14.539], [3.308, 7.687, 15.34], [5.343, 6.396, 15.248], [5.339, 10.208, 15.976], [4.138, 1.21, 17.021], [3.401, 0.007, 14.831], [9.499, 4.159, 11.739], [1.367, 10.162, 16.779], [2.132, 0.132, 13.58], [8.992, 3.088, 14.777]]}, "structure_after_r2SCAN": {"cell_angstrom": [10.5, 10.5, 28.0], "elements": "O Si O O O Si Si Si Si O O Si O O O O Si O O O O O O Si O Si O O O O O Si O O O O Si O O Si O O Si O Si Si O O O Si Si Si Si O Si Si O Si O O O Si Si O O O O O O O O O O Hf O O O Hf Hf Hf O O O Hf O O O O Hf Hf Hf Hf O Hf Hf O O O O O Hf Hf O O O Hf Hf Hf O O O O O O O Hf O O O O O O O Hf O O Hf Hf Hf O O Hf O O O O Hf O O O O O O Hf Ti O O O O Pa Pa O O O O Ti O", "tags": "1001110111111100000110001101011101111010101110000101000111010000011100012222111221212111111121221122212122212222111211122112121221112211221122121111111111111", "positions_angstrom": [[2.934, 0.943, 12.187], [4.524, 10.298, 5.816], [1.972, 4.996, 6.362], [3.704, 10.476, 10.009], [1.366, 4.122, 10.155], [3.79, 4.014, 15.366], [3.104, 3.962, 6.932], [8.52, 7.209, 11.655], [6.67, 1.83, 12.641], [0.754, 8.388, 10.467], [7.242, 8.041, 11.11], [0.327, 8.959, 11.936], [3.352, 5.448, 14.751], [7.101, 4.631, 10.674], [4.598, 0.019, 7.454], [3.506, 0.895, 5.153], [0.924, 6.164, 6.827], [7.426, 4.479, 6.209], [9.435, 8.549, 8.526], [8.037, 6.006, 12.656], [5.438, 1.526, 11.616], [1.912, 10.171, 6.758], [0.801, 6.593, 8.396], [9.848, 1.529, 6.16], [9.566, 8.102, 12.502], [6.15, 7.69, 9.932], [3.828, 8.836, 5.592], [8.049, 1.256, 12.007], [4.62, 3.964, 6.265], [10.43, 5.284, 17.279], [3.858, 4.758, 11.063], [10.374, 7.519, 9.382], [3.237, 8.404, 8.11], [5.154, 6.305, 13.03], [4.822, 7.068, 10.577], [2.697, 6.749, 12.205], [3.938, 1.267, 10.98], [7.57, 10.186, 7.409], [7.062, 3.446, 12.891], [2.565, 8.672, 6.636], [10.362, 10.499, 11.82], [9.697, 3.078, 6.567], [7.958, 4.506, 12.017], [1.471, 8.928, 13.106], [4.132, 6.207, 11.74], [2.15, 1.126, 6.036], [9.974, 0.565, 7.473], [9.91, 5.659, 6.443], [6.497, 2.114, 6.796], [2.993, 4.023, 9.916], [7.138, 0.727, 6.226], [9.272, 0.897, 11.014], [8.919, 4.444, 6.915], [8.658, 4.427, 8.534], [4.135, 9.626, 8.739], [7.255, 5.044, 9.141], [5.597, 8.974, 9.162], [0.299, 3.383, 11.138], [6.092, 4.233, 8.411], [10.11, 2.12, 10.384], [2.488, 2.455, 6.932], [8.942, 10.105, 8.292], [6.124, 3.7, 6.868], [1.508, 7.546, 6.153], [8.492, 1.073, 5.381], [6.92, 6.624, 8.953], [8.625, 0.12, 9.774], [9.361, 6.657, 10.346], [3.309, 4.565, 8.397], [6.03, 0.002, 5.28], [0.724, 1.404, 5.303], [3.471, 2.483, 10.043], [3.867, 3.062, 20.972], [5.617, 4.178, 21.253], [0.371, 5.588, 20.771], [5.611, 5.549, 22.722], [5.151, 6.24, 17.013], [7.663, 0.77, 18.578], [7.397, 5.176, 18.516], [7.37, 1.595, 22.363], [7.368, 0.339, 20.781], [9.657, 1.652, 18.363], [2.116, 0.299, 22.735], [2.076, 6.853, 14.084], [7.365, 8.312, 20.964], [2.853, 2.909, 14.684], [0.187, 8.6, 17.795], [7.729, 7.072, 18.488], [2.219, 8.369, 17.068], [2.303, 1.639, 16.293], [0.322, 3.516, 18.327], [0.484, 3.22, 14.358], [3.856, 5.589, 20.772], [8.716, 8.342, 17.477], [9.121, 4.177, 21.256], [9.114, 5.552, 22.723], [1.958, 1.634, 18.444], [3.446, 3.961, 16.937], [9.123, 0.3, 22.733], [5.618, 0.3, 22.736], [5.615, 9.43, 21.263], [3.715, 5.222, 18.508], [3.864, 0.338, 20.779], [2.228, 9.548, 19.147], [0.37, 3.062, 20.974], [3.861, 6.84, 22.357], [2.118, 4.18, 21.26], [0.447, 10.538, 18.586], [0.369, 0.34, 20.775], [0.364, 8.314, 20.967], [5.621, 2.742, 22.782], [2.11, 7.993, 22.786], [9.009, 4.138, 19.132], [5.597, 4.462, 19.104], [5.728, 10.723, 18.919], [3.869, 1.593, 22.363], [7.564, 4.718, 16.569], [0.589, 5.309, 14.314], [6.019, 8.738, 15.032], [2.12, 2.742, 22.79], [5.616, 7.99, 22.785], [0.778, 2.978, 16.427], [5.386, 4.054, 15.063], [7.363, 6.843, 22.352], [0.93, 7.439, 15.671], [7.36, 5.588, 20.767], [3.736, 0.392, 18.701], [9.116, 9.43, 21.259], [0.37, 1.591, 22.363], [2.766, 6.864, 18.137], [7.013, 1.862, 16.912], [7.235, 3.156, 15.442], [7.372, 3.063, 20.969], [9.111, 7.992, 22.784], [8.71, 7.238, 15.811], [2.045, 4.245, 19.15], [2.114, 9.43, 21.26], [3.863, 8.313, 20.973], [7.496, 9.882, 17.055], [1.045, 2.973, 12.476], [2.114, 5.55, 22.733], [9.119, 2.743, 22.79], [8.987, 9.773, 19.128], [0.364, 6.844, 22.356], [10.136, 6.119, 15.78], [4.109, 9.4, 17.304], [6.407, 1.377, 14.184], [1.023, 1.17, 14.504], [3.411, 7.855, 15.213], [5.368, 6.651, 15.12], [5.512, 10.466, 15.972], [4.256, 1.434, 16.982], [3.523, 0.19, 14.823], [9.488, 4.194, 11.671], [1.52, 10.358, 16.734], [2.213, 0.171, 13.624], [9.067, 3.19, 14.646]]}, "run_times": ["melt and quench of 2 cells with the learned potential PET-MAD, 64 runs (157 atoms): 2,881 to 5,072 s each on 4 vCPUs (AMD EPYC, Intel Xeon).", "r²SCAN relaxation, 128 runs (157 atoms): 194 to 1,286 s each on 16 vCPUs (AMD EPYC, Intel Xeon).", "HSE06 single point, 4 runs (157 atoms): 409 to 692 s each on 16 vCPUs (AMD EPYC)."]}